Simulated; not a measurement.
{"formula": "Na4GeO4", "space_group": "P-1", "property": "electric field gradients and quadrupole couplings", "method": {"name": "r²SCAN", "program": "dft", "known_error": "In our tests on 74 crystals, 83 quadrupole couplings of various elements lay typically 10% from the measured ones, and within 25% four times in five, though small ones can be far off."}, "notes": ["The gradients are for atoms at rest. Vzz is the tensor's principal value of largest size. A coupling is the size of eQVzz/h, for the isotope's tabulated quadrupole moment Q (Stone, IAEA, INDC(NDS)-0833, 2021). A site's number counts its element's sites in the structure's order.", "The remaining notes are on the crystal's structure and ground state.", "The gap in r²SCAN is typically 20 to 30% too narrow, by our tests."], "values": {"sites": {"Na1": {"Vzz_1e21_V_per_m2": 1.41, "asymmetry": 0.32, "Vzz_axis": "towards a neighbouring O", "isotope": "23Na", "quadrupole_coupling_size_MHz": 3.56, "highest_NQR_line_MHz": 1.81}, "Na2": {"Vzz_1e21_V_per_m2": -1.14, "asymmetry": 0.6, "Vzz_axis": "towards a neighbouring O", "isotope": "23Na", "quadrupole_coupling_size_MHz": 2.87, "highest_NQR_line_MHz": 1.52}, "Na3": {"Vzz_1e21_V_per_m2": -1.31, "asymmetry": 0.75, "Vzz_axis": "at 36° to its shortest bond (to O)", "isotope": "23Na", "quadrupole_coupling_size_MHz": 3.29, "highest_NQR_line_MHz": 1.8}, "Na4": {"Vzz_1e21_V_per_m2": 1.8, "asymmetry": 0.46, "Vzz_axis": "at 80° to its shortest bond (to O)", "isotope": "23Na", "quadrupole_coupling_size_MHz": 4.54, "highest_NQR_line_MHz": 2.35}, "Ge": {"Vzz_1e21_V_per_m2": -2.9, "asymmetry": 0.27, "isotope": "73Ge", "quadrupole_coupling_size_MHz": 13.7, "highest_NQR_line_MHz": 2.27}, "O1": {"Vzz_1e21_V_per_m2": 8.41, "asymmetry": 0.07, "isotope": "17O", "quadrupole_coupling_size_MHz": 5.2, "highest_NQR_line_MHz": 1.56}, "O2": {"Vzz_1e21_V_per_m2": 8.28, "asymmetry": 0.08, "isotope": "17O", "quadrupole_coupling_size_MHz": 5.13, "highest_NQR_line_MHz": 1.54}, "O3": {"Vzz_1e21_V_per_m2": 8.49, "asymmetry": 0.1, "isotope": "17O", "quadrupole_coupling_size_MHz": 5.25, "highest_NQR_line_MHz": 1.57}, "O4": {"Vzz_1e21_V_per_m2": 8.5, "asymmetry": 0.11, "isotope": "17O", "quadrupole_coupling_size_MHz": 5.26, "highest_NQR_line_MHz": 1.58}}}, "structure": {"cell": {"a": 5.664, "b": 5.673, "c": 8.563, "alpha": 81.3, "beta": 71.41, "gamma": 68.08}, "sites": [["Na", "2i", 0.0197, 0.2661, 0.4353], ["Na", "2i", 0.1065, 0.7288, 0.1792], ["Na", "2i", 0.2593, 0.2432, 0.013], ["Na", "2i", 0.4483, 0.2399, 0.6038], ["Ge", "2i", 0.343, 0.721, 0.755], ["O", "2i", 0.1401, 0.5305, 0.8047], ["O", "2i", 0.2042, 0.9741, 0.6239], ["O", "2i", 0.3373, 0.4702, 0.3613], ["O", "2i", 0.3518, 0.846, 0.9273]], "relaxed_in": "r²SCAN", "starting_structure": "a calculated one from the Materials Project"}, "ground_state": {"method": "r²SCAN", "program": "dft", "energy_above_hull_meV_per_atom": 0, "magnetic_order": "none"}, "run_times": {"this_property": ["r²SCAN single point with electric field gradients (18 atoms, 168 k-points): 9 s on 16 vCPUs (AMD EPYC)."]}}